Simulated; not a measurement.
{"formula": "KPuBr4", "space_group": "C2/m", "property": "relaxed structure and formation energy", "method": {"name": "r²SCAN+rVV10", "program": "dft", "known_error": "On compounds of Pa to Cm in our tests, with or without rVV10, it missed over 50 measured formation enthalpies by 0.07 to 0.08 eV per atom and 147 volumes by 2.2% on average."}, "notes": ["A learned potential took the relaxation's first steps, and DFT finished it. No distortion of lower symmetry was looked for, except any that an order of spins or orbitals brings, so the crystal may be unstable against one.", "The values with spin–orbit coupling rest on a further run, with no atom moved and the spins started along c. All the others leave it out. With Pa to Cm we haven't tested the coupling's effect on the formation energy against measurement, and it can differ much between functionals and between programs.", "The hull is built from a list of measured and predicted phases of these elements, in the same method. Most of those were relaxed by a learned potential and then loosely by DFT, which in a few left the potential's cell as it was.", "In our tests the cohesive energies of Th to Cm missed by up to 1 eV per atom.", "The density takes Pu's mass number as 244.", "A label such as Br1 counts that element's sites, in the structure's order.", "The formation energy is relative to bcc K, distorted δ-Pu (not its usual form, antiferromagnetic in r²SCAN+rVV10, unlike the real metal) and solid Br₂.", "Our list of phases has no other structure of this formula, so none was compared.", "A partly filled 5f shell has several states in r²SCAN, and a calculation can end in one that is up to 0.1 eV per atom above the lowest, with another gap and another ranking of the magnetic orders.", "The moments on plutonium are the spins alone, without the orbital moment, which opposes the spin and is usually as large or larger. The real moments on plutonium, and their order, may be quite different, or they may vanish. With five 5f electrons plutonium's real moment is about 1 μB at most, and with six it is zero, so a larger spin here doesn't mean a larger real moment.", "Plutonium has no stable isotope, so this crystal is radioactive.", "With spin–orbit coupling a gap in r²SCAN+rVV10 is usually too narrow, so it needn't be nearer the real one than the gap without.", "r²SCAN+rVV10 can choose the wrong magnetic order, or give one to a crystal that really has none."], "caution": "Some of these results are doubtful; see the notes after them.", "structure": {"cell": {"a": 11.889, "b": 4.52, "c": 8.29, "beta": 104.87}, "sites": [["K", "2a", 0, 0, 0], ["Pu", "2d", 0, 0.5, 0.5], ["Br", "4i", 0.1272, 0, 0.4078], ["Br", "4i", 0.3662, 0, 0.1653]], "relaxed_in": "r²SCAN+rVV10", "before_relaxation": {"source": "a calculated one from the Alexandria database", "space_group": "C2/m", "cell": {"a": 13.256, "b": 4.46, "c": 8.44, "beta": 103.48}, "sites": [["K", "2a", 0, 0, 0], ["Pu", "2d", 0, 0.5, 0.5], ["Br", "4i", 0.1192, 0, 0.4099], ["Br", "4i", 0.3807, 0, 0.1752]]}}, "values": {"formation_energy_eV_per_atom": -1.916, "energy_above_hull_meV_per_atom": 71, "cohesive_energy_eV_per_atom": 3.67, "band_gap_eV": 0.91, "gap_is_direct": true, "least_direct_gap_eV": 0.91, "density_g_per_cm3": 4.65, "volume_Å3_per_atom": 35.88, "magnetic_order": "ferromagnetic", "kind_of_order_is_decided_in_this_method": false, "net_moment_μB_per_formula_unit": 5.0, "formation_energy_with_spin_orbit_eV_per_atom": -1.893, "band_gap_with_spin_orbit_eV": 0.72, "dimensions_of_bonding": 2, "is_polar": false, "nearest_neighbours_Å": {"Pu–Br": 2.82, "K–Br": 3.26}, "neighbours": {"K": "6 Br (4 at 3.26 and 2 at 3.33 Å) [KBr₆ octahedron, angles 74 to 106°]", "Pu": "6 Br (2 at 2.82 and 4 at 2.93 Å) [PuBr₆ octahedron, angles 79 to 101°]", "Br1": "2 Pu at 2.93 Å (101° apart) and 1 K at 3.33 Å", "Br2": "1 Pu at 2.82 Å and 2 K at 3.26 Å"}, "lowest_mixture_of_other_formulas": [{"formula": "K2PuBr5", "space_group": "Pnma", "share_of_atoms": 0.667, "formation_energy_eV_per_atom": -2.012, "structure_is_by_analogy": true}, {"formula": "PuBr3", "space_group": "C2/m", "share_of_atoms": 0.333, "formation_energy_eV_per_atom": -1.936, "structure_is_from": "the Materials Project"}], "energy_above_that_mixture_meV_per_atom": 71}, "notes_on_the_results": {"notes": ["The lowest orders that were compared lie within 1 meV per magnetic atom of each other, so in this method the crystal would order only below about 10 K, if at all, unless other pairs of spins couple more strongly.", "Through its 6 Br, Pu shares edges with 2 Pu. That count leaves out K.", "The strongest bonds, judged by their lengths, form layers, and the shortest contact between those is Br–Br at 3.70 Å.", "The magnetic order is undecided, since the lowest states are too close to rank with confidence.", "The band gap is direct, at a point near k = (0, 0.48, 0). Both edges of the gap belong to the majority spin. The valence bands are as high at the zone-boundary point k = (0.5, 0.5, 0), to within 0.01 eV. r²SCAN puts the filled 5f levels of plutonium too high and the empty ones too low, so the real gap may be much wider than r²SCAN's, as it was by 1.5 to 2 eV in our tests of three dioxides. Here k is in the reciprocal axes of the conventional cell.", "A run with spin–orbit coupling can settle in several states, so it was started both afresh and from the saved density of a run without the coupling. The start from the density gives the values with the coupling, since it ended 27 meV per Pu atom below the fresh start, which had a gap of 0.83 eV. These starts can't rule out a still lower state. Each run that read the density was on the DFT code, and its time includes a repeat of the run that saved it."]}, "run_times": {"relaxation_and_ground_state": ["The learned potential PET-OMat, first guess at the structure, which DFT may not use (6 atoms): 9 s on 4 vCPUs (AMD EPYC).", "r²SCAN+rVV10 single point, 9 runs (6 atoms, spin-polarised): from 34 s (98 k-points, light settings) to 76 s (45 k-points) on 4 vCPUs (Intel Xeon), summing to 7.1 min.", "r²SCAN+rVV10 single point, 11 runs (spin-polarised): from 18 s (6 atoms, 160 k-points, light settings) to 1.8 min (24 atoms, 40 k-points, light settings) on 16 vCPUs (Intel Xeon), summing to 7.2 min.", "r²SCAN+rVV10 relaxation, 5 runs (spin-polarised): from 42 s (6 atoms, 108 k-points, 2 steps) to 3.5 min (6 atoms, 80 k-points, 16 steps) on 16 vCPUs, summing to 8.4 min.", "r²SCAN+rVV10 single point with band energies, 2 runs (6 atoms, 240 k-points, spin-polarised): 50 s (bands at 16 k-points) and 65 s (bands at 165 k-points) on 16 vCPUs (Intel Xeon).", "r²SCAN+rVV10 single point with band energies (6 atoms, 60 k-points, bands at 15 k-points, spin-polarised): 49 s on 4 vCPUs (Intel Xeon).", "r²SCAN+rVV10+SOC single point with band energies (6 atoms, 60 k-points, bands at 15 k-points): 1.8 min on 16 vCPUs (Intel Xeon).", "r²SCAN+rVV10+SOC single point with band energies, 2 runs (6 atoms, 60 k-points): 4.7 min (bands at 15 k-points) and 7.1 min (with a search for the band edges over many further k-points) on 4 vCPUs (Intel Xeon).", "Together these used 6.5 vCPU-hours."]}}